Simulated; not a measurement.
{"formula": "NaLi2Rh3O6", "space_group": "C2/m", "property": "orbital make-up of the electronic states", "method": {"name": "r²SCAN, with Löwdin's projections of the states", "program": "our DFT code", "known_error": "In our tests on 61 crystals, our DFT code and VASP agreed within 0.05 eV on a centre and 1 point on a share nine times in ten, but another choice of orbitals often changes a share by 10 to 60% of itself, and typically moves a centre by 0.1 eV, or by 0.3 for an early metal's d and 0.7 for a metal's p."}, "notes": ["Our DFT code projects the states on free atoms' orbitals, made orthogonal by Löwdin's method, and our own script averages over energy, so counts and shares are approximate.", "A shell's centre is the mean energy of the middle 80% of its filled states, over all its element's atoms, and its marks are the means around their 10% and 90% points. Its count includes its share of the bonds, so a formally empty shell has one too.", "What a shell has below the lowest energy that is counted, as in the 2s bands of N, O and F, is left out, so its count can be short.", "Energies are from the valence-band top, and states are counted down to −12 eV. A shell may have gaps between its marks, so its centre is a mean and needn't be a level. Weight in a distant band can pull a mark far out, and the centre too.", "The shares of the highest filled and the lowest empty state are means over any states that are degenerate with them. Those within 0.3 eV can differ, since a flatter band nearby can outweigh that state.", "The rest of the states lies in shells that aren't named, such as most elements' outer s, or in no orbital, as between the atoms. Most metals' empty p shells aren't projected on, so their neighbours' counts and shares take in part of that weight.", "The remaining notes are on the crystal's structure and ground state.", "In our tests on compounds of Rh, Ir, Pd, Pt or Au with oxygen or a halogen, the gap in r²SCAN was typically 30 to 50% narrower than HSE06's, which may itself be too wide."], "structure": {"cell": {"a": 13.129, "b": 3.072, "c": 6.018, "beta": 101.44}, "sites": [["Na", "2a", 0, 0, 0], ["Li", "4i", 0.3308, 0, 0.6588], ["Rh", "2c", 0, 0, 0.5], ["Rh", "4i", 0.3333, 0, 0.1675], ["O", "4i", 0.1612, 0, 0.5976], ["O", "4i", 0.1758, 0, 0.0682], ["O", "4i", 0.4941, 0, 0.2744]], "relaxed_in": "r²SCAN", "starting_structure": "a calculated one from the Alexandria database"}, "values": {"filled_shells": {"Rh 4d": {"electrons_per_atom": 7.4, "centre_eV": -2.42, "lower_mark_eV": -6.3, "upper_mark_eV": -0.3}, "O 2p": {"electrons_per_atom": 5.0, "centre_eV": -4.51, "lower_mark_eV": -6.4, "upper_mark_eV": -1.4}}, "shares_within_0.3_eV_of_the_valence_band_top_percent": {"Rh 4d": 66, "O 2p": 31, "the rest": 3}, "shares_within_0.3_eV_of_the_conduction_band_bottom_percent": {"Rh 4d": 61, "O 2p": 23, "the rest": 15}, "shares_of_the_highest_filled_state_percent": {"Rh 4d": 61, "O 2p": 36, "the rest": 3}, "shares_of_the_lowest_empty_state_percent": {"Rh 4d": 63, "O 2p": 19, "the rest": 19}}, "ground_state": {"method": "r²SCAN", "program": "our DFT code", "energy_above_hull_meV_per_atom": 15, "magnetic_order": "none"}, "run_times": {"this_property": ["Our DFT code, r²SCAN single point with density of states (12 atoms, 405 k-points, 3,610-point k-mesh for the density of states): 66 s on 16 vCPUs (Intel Xeon)."]}}